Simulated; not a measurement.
{"formula": "YTiO3", "space_group": "Pnma", "property": "the electronic and static permittivities, Born charges and optical vibrations at Γ", "method": {"name": "the dielectric response, starting from the crystal as relaxed in r²SCANh", "program": "our DFT code", "run_in": "r²SCAN+U, with HSE06's ε∞", "as_run": ["A magnet's response isn't set up here in r²SCANh, and r²SCAN gave no gap of 0.3 eV or more, so the crystal was relaxed again in r²SCAN+U, with a U of 1.4 eV on Ti. Its cell is then 1.2% larger, and its gap on the k-mesh is 1.20 eV."], "in_general": "Perturbation theory gives the electronic permittivity and, except in most magnets, the Born charges. Where it can't take the ground state's functional, another stands in. Harmonic vibrations give the ions' part. Against measurements, r²SCAN's electronic permittivity was typically 5% off (HSE06's 2%), at worst 31% high or 66% low, and the top frequency 3%. Across 120 crystals, r²SCAN's static permittivity was typically 4% off below 20, and 21% above. Our DFT code gives the electrons' response and force constants. A repeat uses VASP. Our own scripts take slopes where runs give only forces or Berry phases, impose symmetry and sum rules, find the modes, and apply Gonze and Lee's formulas.", "caveats": ["Our DFT code calculated the vibrations at Γ and the Born charges in r²SCAN+U, from the forces and the Berry phases with atoms moved, for the relaxed crystal, in its magnetic order. Perturbation theory here doesn't take that functional with spin, so the electronic permittivity is HSE06's, on the same structure. In our tests HSE06's electronic permittivity was 5% below the measured one in MnO, and 7 to 25% below PBEsol+U's in four oxides."]}, "notes": ["Our DFT code calculated the vibrations at Γ and the Born charges in r²SCAN+U, from the forces and the Berry phases with atoms moved, for the relaxed crystal, in its magnetic order. Perturbation theory here doesn't take that functional with spin, so the electronic permittivity is HSE06's, on the same structure. In our tests HSE06's electronic permittivity was 5% below the measured one in MnO, and 7 to 25% below PBEsol+U's in four oxides."], "values": {"electronic_permittivity": "4.82 (in HSE06, on the structure from r²SCAN+U)", "static_permittivity": 19.3, "refractive_index": "2.195 (in HSE06, on the structure from r²SCAN+U)", "birefringence": "0.073 (in HSE06, on the structure from r²SCAN+U)", "lowest_optical_vibration_at_Γ_in_cm⁻¹": "110 (in r²SCAN+U)", "highest_vibration_at_Γ_without_the_longitudinal_shift_in_cm⁻¹": "643 (in r²SCAN+U)", "highest_vibration_at_Γ_with_the_longitudinal_shift_in_cm⁻¹": 698}, "structure": {"cell": {"a": 5.71, "b": 7.575, "c": 5.309}, "sites": [["Y", "4c", 0.0754, 0.25, 0.4763], ["Ti", "4a", 0, 0, 0], ["O", "4c", 0.4569, 0.25, 0.6232], ["O", "8d", 0.1903, 0.5576, 0.6904]], "relaxed_in": "r²SCANh", "starting_structure": "a measured one from the Crystallography Open Database"}, "notes_on_the_results": {"notes": ["A magnet's response isn't set up here in r²SCANh, and r²SCAN gave no gap of 0.3 eV or more, so the crystal was relaxed again in r²SCAN+U, with a U of 1.4 eV on Ti. Its cell is then 1.2% larger, and its gap on the k-mesh is 1.20 eV.", "Electronic permittivity ε∞, with the ions held: 4.92 along a, 4.61 along b and 4.93 along c, with a mean of 4.82. Well below the gap and above the vibrations, the mean gives a refractive index of 2.195, and the birefringence is 0.073.", "Born charges in e, as means over directions: Y +3.93, Ti +3.67 (principal values +3.08, +3.90 and +4.04), O1 −2.63 (principal values −3.38, −2.84 and −1.68), O2 −2.49 (principal values −3.28, −2.24 and −1.94).", "Static permittivity, with the ions free and the cell held: 16.6 along a, 22.8 along b and 18.5 along c, with a mean of 19.3. Of the 14.5 that the ions add to the mean, 3.02 comes from the vibration at 162 cm⁻¹ (kinetic energy 54% O, 31% Y and 15% Ti), 1.82 from that at 204 cm⁻¹ (44% Y, 33% O and 23% Ti) and 1.38 from that at 420 cm⁻¹ (70% O and 29% Ti). The lowest vibration that adds 0.1 or more is at 134 cm⁻¹ (73% Y and 20% Ti), and adds 0.16. The polar vibrations' mean frequency, weighted by what each adds and taken over inverse squares, is 238 cm⁻¹.", "Optical vibrations at Γ, without the longitudinal shift, run from 110 to 643 cm⁻¹, and number 57. The lowest one's kinetic energy is 75% Y and 17% O, and the highest one's 100% O. With the field that a long polar wave brings, the highest frequency in any direction is 698 cm⁻¹, and that vibration's kinetic energy is 74% O and 21% Ti.", "For comparison, the crystal was relaxed again and calculated wholly in PBEsol, with a U of 4 eV on Ti. Its volume there is 0.5% smaller. That gives a mean electronic permittivity of 5.11 and a static one of 19.7, with the lowest vibration at 107 cm⁻¹."]}, "run_times": {"this_calculation": ["Our DFT code, r²SCAN single point (20 atoms, 54 k-points, spin-polarised): 13 s on 4 vCPUs (AMD EPYC).", "Our DFT code, r²SCAN single point, 2 runs (20 atoms, spin-polarised): 11 s (180 k-points) and 12 s (192 k-points) on 16 vCPUs (AMD EPYC).", "Our DFT code, r²SCAN relaxation (20 atoms, 90 k-points, spin-polarised, 5 steps): 20 s on 16 vCPUs (AMD EPYC).", "Our DFT code, r²SCAN+U single point, 4 runs (20 atoms, spin-polarised): from 8 s (24 k-points, light settings) to 14 s (54 k-points) on 4 vCPUs (AMD EPYC), summing to 43 s.", "Our DFT code, r²SCAN+U single point (20 atoms, 180 k-points, spin-polarised): 13 s on 16 vCPUs (AMD EPYC).", "Our DFT code, r²SCAN+U search for the lowest filling of the orbitals, 2 runs (20 atoms, 18 k-points, spin-polarised, light settings): 10 to 42 s each on 4 vCPUs (AMD EPYC).", "Our DFT code, r²SCAN+U relaxation (20 atoms, 54 k-points, spin-polarised, 7 steps): 16 s on 16 vCPUs (AMD EPYC).", "Our DFT code, r²SCAN+U single point with band energies, 3 runs (20 atoms, 180 k-points, spin-polarised): from 9 s (bands at 10 k-points) to 18 s (bands at 73 k-points) on 16 vCPUs, summing to 42 s.", "Our DFT code, r²SCAN+U finite-difference Γ-point phonons with their ground state (20 atoms, 96 k-points, spin-polarised): 21 min on 16 vCPUs (Intel Xeon).", "Our DFT code, r²SCAN+U single point with Berry-phase polarisation, 18 runs (20 atoms, 245 k-points, spin-polarised): 50 s to 6.3 min each on 16 vCPUs, summing to 50 min.", "Our DFT code, HSE06 single point (20 atoms, 36 k-points, spin-polarised): 2.0 min on 16 vCPUs (AMD EPYC).", "Our DFT code, HSE06 DFPT permittivity and Born charges with their ground state (20 atoms, 36 k-points, 144-point k-mesh for the field's response in a reduced basis, 18-point k-mesh for the exact exchange in that response, spin-polarised): 48 min on 32 vCPUs (AMD EPYC).", "Our DFT code, PBEsol+U single point, 5 runs (20 atoms, spin-polarised): from 8 s (24 k-points, light settings) to 31 s (180 k-points) on 4 vCPUs (AMD EPYC), summing to 66 s.", "Our DFT code, PBEsol+U search for the lowest filling of the orbitals, 2 runs (20 atoms, 18 k-points, spin-polarised, light settings): 8 to 54 s each on 4 vCPUs (AMD EPYC).", "Our DFT code, PBEsol+U relaxation (20 atoms, 36 k-points, spin-polarised, 6 steps): 20 s on 4 vCPUs (AMD EPYC).", "Our DFT code, PBEsol+U single point with band energies, 2 runs (20 atoms, 180 k-points, spin-polarised): 9 s (bands at 32 k-points) and 12 s (bands at 73 k-points) on 16 vCPUs (AMD EPYC).", "Our DFT code, PBEsol+U DFPT Γ-point phonons, permittivity and Born charges with their ground state (20 atoms, 72 k-points, 288-point k-mesh for the field's response in a reduced basis, spin-polarised): 14 min on 16 vCPUs (Intel Xeon).", "Together these used 49 vCPU-hours."]}}